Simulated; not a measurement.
{"formula": "AuSCl3", "space_group": "C2/c", "property": "electric field gradients and quadrupole couplings", "method": {"name": "r²SCAN+rVV10", "program": "dft", "known_error": "These runs use's own PAW data, which differ from the ground state's."}, "notes": ["The gradients are for atoms at rest. Vzz is the tensor's principal value of largest size. A coupling is the size of eQVzz/h, for the isotope's tabulated quadrupole moment Q (Stone, IAEA, INDC(NDS)-0833, 2021). A site's number counts its element's sites in the structure's order.", "Spin–orbit coupling is left out, which can move the gradients at and beside Au. In our tests it moved some heavy elements' by next to nothing, and Bi's in Bi₂Se₃ by over half."], "caution": "Some of these results are doubtful; see the notes after them.", "structure": {"cell": {"a": 7.666, "b": 20.626, "c": 7.963, "beta": 111.66}, "sites": [["Au", "4e", 0, 0.1734, 0.25], ["Au", "4e", 0, 0.6769, 0.25], ["S", "8f", 0.1358, 0.0085, 0.7951], ["Cl", "8f", 0.0623, 0.3192, 0.4901], ["Cl", "8f", 0.1827, 0.1701, 0.0747], ["Cl", "8f", 0.2239, 0.0796, 0.6562]], "relaxed_in": "r²SCAN+rVV10", "starting_structure": "a calculated one from the Alexandria database"}, "values": {"sites": {"Au1": {"Vzz_1e21_V_per_m2": -29.9, "asymmetry": 0.12, "Vzz_axis": "towards a neighbouring Cl", "isotope": "197Au", "quadrupole_coupling_size_MHz": 396, "highest_NQR_line_MHz": 198}, "Au2": {"Vzz_1e21_V_per_m2": -10.2, "asymmetry": 0.66, "Vzz_axis": "towards a neighbouring Cl", "isotope": "197Au", "quadrupole_coupling_size_MHz": 136, "highest_NQR_line_MHz": 72.6}, "S": {"Vzz_1e21_V_per_m2": -28.7, "asymmetry": 0.74, "isotope": "33S", "quadrupole_coupling_size_MHz": 48.2, "highest_NQR_line_MHz": 26.2}, "Cl1": {"Vzz_1e21_V_per_m2": 29.7, "asymmetry": 0.06, "isotope": "35Cl", "quadrupole_coupling_size_MHz": 58.6, "highest_NQR_line_MHz": 29.3}, "Cl2": {"Vzz_1e21_V_per_m2": 23.5, "asymmetry": 0.9, "isotope": "35Cl", "quadrupole_coupling_size_MHz": 46.4, "highest_NQR_line_MHz": 26.1}, "Cl3": {"Vzz_1e21_V_per_m2": 34.9, "asymmetry": 0.07, "isotope": "35Cl", "quadrupole_coupling_size_MHz": 68.9, "highest_NQR_line_MHz": 34.5}}}, "ground_state": {"method": "r²SCAN+rVV10", "program": "dft", "energy_above_hull_meV_per_atom": 87, "magnetic_order": "none"}, "notes_on_the_results": {"notes": ["By Löwdin's projections in the DFT code, Au1's d orbitals hold 9.71 electrons, and dxy + dx²−y² − (dxz + dyz)/2 − dz² is +0.23, with z along the axis of Vzz; Au2's d orbitals hold 9.25 electrons, and dxy + dx²−y² − (dxz + dyz)/2 − dz² is +0.31, with z along the axis of Vzz. These counts move charge from anions to cations, so they compare only between sites with like neighbours, and to about 0.03 electron. A positive imbalance makes Vzz more positive, but uneven p orbitals, which aren't counted, often outweigh it.", "The gradient at Au1 and Au2 is less sure than the known error says. Those of linear gold(I) were 11 to 38% too small, and those of square-planar gold(III) up to 1.9 mm/s off, most of all where the measured one is near zero.", "Where the asymmetry is near 1, Vzz's sign and axis say little.", "The remaining notes are on the crystal's structure and ground state.", "The crystal's relaxation moved far from the starting structure.", "In our tests on compounds of Rh, Ir, Pd, Pt or Au with oxygen or a halogen, so narrow a gap in r²SCAN+rVV10 was typically 45 to 65% narrower than HSE06's, which may itself be too wide."]}, "run_times": {"this_property": ["r²SCAN+rVV10 single point with electric field gradients (20 atoms, 75 k-points): 24 s on 4 vCPUs (Intel Xeon).", "r²SCAN+rVV10 single point (20 atoms, 75 k-points): 29 s on 16 vCPUs (Intel Xeon).", "Together these used 9.3 vCPU-minutes."]}}